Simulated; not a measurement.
{"formula": "Sr2PdZn3Sn4", "space_group": "P-4m2", "property": "plasma frequency and Fermi velocity", "method": {"name": "r²SCAN", "program": "The DFT code and BoltzTraP2 26.3.1", "known_error": "In our tests on 28 metals, its plasma frequencies missed the measured ones by 13% in the median and were mostly too high, most of all in the magnets Fe and FeSn, at 1.7 and 2.6 times the measured."}, "notes": ["BoltzTraP2 interpolated the bands from 3915 irreducible k-points. The sums over the Fermi surface are at 300 K, without spin–orbit coupling. The plasma frequency is Drude's, unscreened. All electrons are taken to have one mean free path λ, which isn't calculated. Correlations that make electrons heavier are left out."], "structure": {"cell": {"a": 4.635, "c": 11.195}, "sites": [["Sr", "2g", 0, 0.5, 0.239], ["Pd", "1a", 0, 0, 0], ["Zn", "1b", 0.5, 0.5, 0], ["Zn", "2g", 0, 0.5, 0.6399], ["Sn", "1c", 0.5, 0.5, 0.5], ["Sn", "1d", 0, 0, 0.5], ["Sn", "2g", 0, 0.5, 0.8752]], "relaxed_in": "r²SCAN", "starting_structure": "a calculated one from the Alexandria database"}, "values": {"plasma_frequency_eV": 4.78, "rms_fermi_velocity_1e5_m_per_s": 7.71, "resistivity_times_mean_free_path_1e-16_ohm_m2": 17.9, "lowest_plasma_frequency_eV": 3.31, "highest_plasma_frequency_eV": 5.36, "resistivity_times_mean_free_path_along_best_axis_1e-16_ohm_m2": 14.4, "resistivity_times_mean_free_path_along_worst_axis_1e-16_ohm_m2": 34.9}, "ground_state": {"method": "r²SCAN", "program": "dft", "energy_above_hull_meV_per_atom": 43, "magnetic_order": "none"}, "notes_on_the_results": {"notes": ["The plasma frequency is 5.36 eV in the ab plane and 3.31 along c, with a root mean square of 4.78. On their own k-mesh, these sums have 0.35 states per eV and atom at the Fermi level.", "The resistivity times λ is 14.4 × 10⁻¹⁶ Ω m² in the ab plane and 34.9 along c, with a harmonic mean of 17.9."]}, "run_times": {"this_property": ["r²SCAN single point with band energies (10 atoms, 196 k-points, bands at 40 k-points): 32 s on 4 vCPUs (AMD EPYC).", "r²SCAN single point with band energies, 11 runs (10 atoms, 196 k-points): from 14 s (bands at 228 k-points) to 76 s (bands at 1,957 k-points) on 16 vCPUs (AMD EPYC), summing to 7.5 min.", "BoltzTraP2, band interpolation and Boltzmann transport, 5 runs (10 atoms): from 4 s (5 bands, 40 irreducible k-points) to 15 s (5 bands, 1,440 irreducible k-points) on 4 vCPUs (AMD EPYC), summing to 35 s.", "BoltzTraP2, band interpolation and Boltzmann transport (10 atoms, 6 bands, 3,915 irreducible k-points): 1.8 min on 32 vCPUs (AMD EPYC).", "Together these used 3.0 vCPU-hours."]}}